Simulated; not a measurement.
{"formula": "Y5Ir2In4", "space_group": "Pbam", "property": "surface energy and work function", "of": {"face": "(1 1 0)", "termination": "half a plane of Y, with Y at 0.13 Å beneath it as cut"}, "method": {"name": "r²SCAN on a slab", "program": "dft"}, "notes": ["The cut leaves half of one plane on each side, and a face that ends in a whole plane can have very different values.", "The cut breaks 22.2 Y–In (3.21 to 3.37 Å), 8.3 Y–Y (3.50 to 3.64 Å), 5.5 Y–Ir (2.98 Å), 2.8 In–In (3.27 Å) and 2.8 Ir–In (3.44 Å) bonds per nm², for the two new faces together.", "The slab is bare and stoichiometric. A learned potential (PET-OMat) chose its cut and starting positions, from which r²SCAN relaxed it.", "The values leave out spin–orbit coupling."], "caution": "Some of these results are doubtful; see the notes after them.", "values": {"surface_energy_J_per_m2": null, "work_function_eV": null}, "structure": {"cell": {"a": 8.046, "b": 18.148, "c": 3.638}, "sites": [["Y", "2a", 0, 0, 0], ["Y", "4g", 0.1132, 0.4117, 0], ["Y", "4g", 0.2398, 0.2219, 0], ["Ir", "4h", 0.0129, 0.3041, 0.5], ["In", "4h", 0.0728, 0.8505, 0.5], ["In", "4h", 0.2093, 0.5687, 0.5]], "relaxed_in": "r²SCAN", "starting_structure": "a calculated one from the Materials Cloud three-dimensional crystals database, as copied in the data set Massive Atomic Diversity", "slab": {"atoms": 88, "thickness_A": 14.7, "surface_cell": {"a": 7.28, "b": 19.85, "gamma": 90.0}}}, "ground_state": {"method": "r²SCAN", "program": "dft", "energy_above_hull_meV_per_atom": 0, "magnetic_order": "none"}, "notes_on_the_results": {"notes": ["More than 3.5 Å below the face, neighbouring atoms move 0.5 Å against each other as the slab relaxes, so it may no longer be a piece of this crystal. So its figures are unreliable, and none is given as a value."], "on_the_method": {"known_error": "None applies, since it gives no value."}}, "run_times": {"this_property": ["The learned potential PET-OMat, first guess at the structure, which DFT may not use (22 atoms): 11 s on 4 vCPUs (AMD EPYC).", "The learned potential PET-OMat, screening and relaxations of candidate slabs, 3 runs (at most 112 atoms): from 46 s (1 face) to 4.3 min (14 faces) on 16 vCPUs, summing to 6.3 min.", "r²SCAN relaxation in a fixed cell, 6 runs (cell with vacuum): from 57 s (44 atoms, 30 k-points, 5 steps) to 4.8 min (88 atoms, 10 k-points, 6 steps) on 16 vCPUs, summing to 14 min.", "r²SCAN single point, 11 runs: from 44 s (22 atoms, 405 k-points) to 3.4 min (88 atoms, 24 k-points, cell with vacuum) on 16 vCPUs, summing to 16 min.", "Together these used 9.9 vCPU-hours.", "These runs were for 6 cuts of its faces together."]}}